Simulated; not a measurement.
{"formula": "Zn2MoO4(TeO3)", "space_group": "P2_1", "property": "relaxed structure and ground state", "method": {"name": "r²SCAN", "program": "VASP 6.6.1", "in_general": "The crystal is relaxed with density functional theory in VASP, a plane-wave PAW code, using r²SCAN, a meta-GGA functional, with spin. DFT starts from a learned potential's guess (PET-MAD or PET-OMat) where that lies near the starting structure, and from the starting structure too where the guess goes far. A few collinear magnetic orders are tried wherever a moment survives, and the relaxation keeps the starting symmetry unless such an order lowers it. All this is at 0 K, for perfectly ordered crystals, without zero-point energy, spin–orbit coupling, a Hubbard U or long-range dispersion forces. VASP gives the energies, forces and stresses, and our own optimiser moves the atoms and the cell, with the stress corrected for the finite cutoff."}, "structure": {"cell": {"a": 5.165, "b": 8.425, "c": 7.268, "beta": 99.49}, "sites": [["Zn", "2a", 0.0236, 0, 0.2615], ["Zn", "2a", 0.4478, 0.1766, 0.9863], ["Mo", "2a", 0.4233, 0.6704, 0.4836], ["Te", "2a", 0.0145, 0.8891, 0.8573], ["O", "2a", 0.1875, 0.3465, 0.9543], ["O", "2a", 0.2048, 0.6974, 0.8692], ["O", "2a", 0.2222, 0.5204, 0.5525], ["O", "2a", 0.2453, 0.8488, 0.448], ["O", "2a", 0.253, 0.9885, 0.0484], ["O", "2a", 0.2872, 0.1942, 0.3443], ["O", "2a", 0.4952, 0.1103, 0.7332]], "relaxed_in": "r²SCAN", "starting_structure": "a measured one from the Crystallography Open Database", "before_relaxation": {"space_group": "P2_1", "cell": {"a": 5.178, "b": 8.409, "c": 7.241, "beta": 99.35}, "sites": [["Zn", "2a", 0.022, 0, 0.2605], ["Zn", "2a", 0.4488, 0.1796, 0.9894], ["Mo", "2a", 0.4222, 0.6718, 0.4842], ["Te", "2a", 0.0161, 0.8909, 0.855], ["O", "2a", 0.1885, 0.3497, 0.9567], ["O", "2a", 0.2038, 0.6986, 0.8655], ["O", "2a", 0.2233, 0.5185, 0.551], ["O", "2a", 0.2439, 0.848, 0.4499], ["O", "2a", 0.2551, 0.9883, 0.0461], ["O", "2a", 0.2916, 0.1963, 0.3427], ["O", "2a", 0.4939, 0.1125, 0.7319]]}}, "values": {"volume_Å3_per_atom": 14.18, "density_g_per_cm3": 4.96, "formation_energy_eV_per_atom": -1.704, "cohesive_energy_eV_per_atom": 4.47, "band_gap_eV": 3.82, "least_direct_gap_eV": 3.83, "magnetic_order": "none"}, "measured": ["Measured at 293 K: a = 5.178 Å, b = 8.409 Å, c = 7.241 Å and β = 99.35° (Nguyen et al., Inorganic Chemistry, 2011; COD 4325287). The relaxed volume is 0.3% larger. In the measured cell, the relaxed fractional coordinates put every atom within 0.03 Å of its measured place."], "notes_on_the_results": {"notes": ["Relaxed Zn₂MoO₄(TeO₃): space group P2_1, 22 atoms in the primitive cell, 14.18 Å³ per atom, 4.96 g/cm³", "Neighbours: Zn1 has 6 O at 2.01 to 2.18 Å [ZnO₆ octahedron, angles 74 to 105°]. Zn2 has 4 O at 1.93 to 1.98 Å [ZnO₄ tetrahedron, angles 98 to 124°]. Mo has 4 O (2 at 1.76, 1 at 1.77 and 1 at 1.80 Å) [MoO₄ tetrahedron]. Te has 3 O (1 at 1.88 and 2 at 1.89 Å) [TeO₃ trigonal pyramid]. O1 and O5 have 1 Te at 1.89 Å and 2 Zn at 1.95 to 2.18 Å. O2 has 1 Te at 1.88 Å and 2 Zn at 1.93 and 2.17 Å. O3, O4, O6 and O7 have 1 Mo at 1.76 to 1.80 Å and 1 Zn at 1.98 to 2.15 Å (Mo–O–Zn 122 to 148°). The shortest Zn–Mo distance is 3.45 Å and Zn–Zn 3.53 Å.", "Formation energy: −1.704 eV per atom, from hcp Zn (space group P6_3/mmc), bcc Mo (space group Im-3m), trigonal Te (space group P3_121) and O₂ molecules.", "Magnetism: no moments survive from a start with parallel spins.", "Band gap (r²SCAN): 3.82 eV, indirect, from a point near k = (0, 0.33, 0) to Γ. At their nearest, the two edges' k-points lie 0.25 Å⁻¹ apart. The least direct gap is 3.83 eV, at Γ. Here k is in the reciprocal axes of the conventional cell."]}, "run_times": {"this_calculation": ["The learned potential PET-MAD, first guess at the structure, which DFT may not use (22 atoms): 12 s on 4 vCPUs (AMD EPYC).", "VASP, r²SCAN single point (22 atoms, 20 k-points, spin-polarised, light settings): 6.0 min on 4 vCPUs (AMD EPYC).", "VASP, r²SCAN single point (22 atoms, 72 k-points): 3.3 min on 16 vCPUs (AMD EPYC).", "The learned potential PET-OMat, finite-difference Hessian to precondition DFT's relaxation (22 atoms): 13 s on 4 vCPUs (AMD EPYC).", "VASP, r²SCAN relaxation (22 atoms, 20 k-points, 5 steps): 6.8 min on 16 vCPUs (AMD EPYC).", "VASP, r²SCAN single point with band energies (22 atoms, 36 k-points, bands at 109 k-points): 14 min on 16 vCPUs (AMD EPYC).", "Together these used 6.8 vCPU-hours."]}}